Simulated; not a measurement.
{"formula": "BiPO4", "space_group": "P2_1/c", "property": "lattice thermal conductivity", "of": {"temperature_K": 300}, "method": {"name": "the phonons' Boltzmann equation with three-phonon, four-phonon and isotope scattering, and wave-like tunnelling between branches, on forces from r²SCAN", "program": "The DFT code, phono3py 4.13 and FourPhonon 1.3, with our own scripts for the force constants", "known_error": "In our test of r²SCAN near 300 K on 7 crystals with such strongly damped phonons, it was typically a factor of 1.4 from the measured value, and mostly too low."}, "notes": ["The crystal is taken as perfectly ordered, and any mixing of its elements on one kind of site, as in a solid solution, would usually lower the conductivity, and greatly if their masses differ widely.", "The conductivity is a mean over directions, for the perfect lattice as it is at 0 K, whether or not that survives to this temperature.", "The force constants were fitted to the forces in 70 randomly displaced supercells, with Born charges found by perturbation theory with r²SCAN.", "The strongest bonds set the cubic forces' share, which says little of a loosely held atom.", "The carriers' medians are weighted by the heat that each mode carries, and that of the free path needn't be the product of the other two. These medians follow whichever modes still carry the heat, so more scattering can raise them.", "Branches are counted from the lowest at each wavevector.", "The phonons' mesh has 245 wavevectors, and a listed mode's share of the heat is that of all its equivalent wavevectors together. The modes nearest Γ also stand for the longer waves that the mesh misses, so their shares, and those of the lowest frequencies, depend on the mesh. The four-phonon rates are sampled at random, so the lifetime and share of a mode that is scattered mostly that way can be far off.", "Tunnelling between branches is in the conductivity, and is left out of the shares of the heat and of the medians.", "The grains' walls are taken to scatter every phonon. The values by axis within one grain have the bulk crystal's tunnelling.", "Wavevectors q are in the reciprocal axes of the conventional cell.", "The vibrations are calculated without spin–orbit coupling, which can shift them with such heavy atoms.", "The remaining notes are on the crystal's structure and ground state.", "With spin–orbit coupling a gap in r²SCAN is usually too narrow, so it needn't be nearer the real one than the gap without."], "caution": "Some of these results are doubtful; see the notes after them.", "structure": {"cell": {"a": 6.486, "b": 6.966, "c": 8.172, "beta": 126.43}, "sites": [["Bi", "4e", 0.1979, 0.1429, 0.2858], ["P", "4e", 0.315, 0.6623, 0.2018], ["O", "4e", 0.1418, 0.6577, 0.6233], ["O", "4e", 0.1814, 0.5067, 0.2393], ["O", "4e", 0.3542, 0.6014, 0.0376], ["O", "4e", 0.4072, 0.2042, 0.1155]], "relaxed_in": "r²SCAN", "starting_structure": "a calculated one from the Materials Project"}, "values": {"conductivity_W_per_m_K": 1.5, "conductivity_by_axis_W_per_m_K": {"a": 1.7, "b": 1.4, "c": 1.6}, "principal_conductivities_W_per_m_K": [1.3, 1.4, 1.8], "isotopically_pure_conductivity_W_per_m_K": 1.5, "conductivity_in_100_nm_grains_W_per_m_K": 1.3, "conductivity_by_axis_within_one_100_nm_grain_W_per_m_K": {"a": 1.6, "b": 1.2, "c": 1.5}, "frequency_below_which_heat_is_carried_in_100_nm_grains_cm-1": {"50%": 80, "90%": 519}, "percent_of_heat_by_the_lowest_three_branches_in_100_nm_grains": 42, "lattice_thermal_diffusivity_mm2_per_s": 0.63, "isochoric_heat_capacity_MJ_per_m3_K": 2.31, "heat_carriers": {"median_free_path_nm": 2.6, "median_speed_km_per_s": 1.9, "median_lifetime_ps": 2.0, "percent_of_heat_capacity_that_carries_half_the_heat": 2.4}, "frequency_below_which_heat_is_carried_cm-1": {"50%": 59, "90%": 468}, "percent_of_heat_by_frequency_cm-1": {"0 to 100": 61, "100 to 200": 14, "200 to 300": 9, "300 to 400": 2, "400 to 500": 5, "500 to 600": 4, "over 600": 5}, "percent_of_heat_by_branch": {"1": 19, "2": 17, "3": 13, "4": 2, "5": 2, "6": 2, "7 to 72": 46}, "modes_that_carry_the_most_heat": [{"branch": 1, "at": "q = (0, 1/7, 0)", "equivalent_wavevectors": 2, "frequency_cm-1": 16, "speed_km_per_s": 2.4, "lifetime_ps": 45, "percent_of_heat": 4.1}, {"branch": 1, "at": "q = (0, 0, 1/5)", "equivalent_wavevectors": 2, "frequency_cm-1": 24, "speed_km_per_s": 2.3, "lifetime_ps": 33, "percent_of_heat": 3.9}, {"branch": 3, "at": "q = (1/7, 0, 0)", "equivalent_wavevectors": 2, "frequency_cm-1": 44, "speed_km_per_s": 4.3, "lifetime_ps": 8.1, "percent_of_heat": 3.3}, {"branch": 2, "at": "q = (0, 1/7, 1/5)", "equivalent_wavevectors": 4, "frequency_cm-1": 29, "speed_km_per_s": 2.2, "lifetime_ps": 18, "percent_of_heat": 3.2}, {"branch": 3, "at": "q = (1/7, 0, −1/5)", "equivalent_wavevectors": 2, "frequency_cm-1": 45, "speed_km_per_s": 4.4, "lifetime_ps": 6.0, "percent_of_heat": 2.5}, {"branch": 3, "at": "q = (0, 1/7, 0)", "equivalent_wavevectors": 2, "frequency_cm-1": 34, "speed_km_per_s": 4.5, "lifetime_ps": 6.1, "percent_of_heat": 2.0}, {"branch": 1, "at": "q = (1/7, 0, −1/5)", "equivalent_wavevectors": 2, "frequency_cm-1": 25, "speed_km_per_s": 2.8, "lifetime_ps": 10, "percent_of_heat": 1.8}, {"branch": 2, "at": "q = (1/7, 1/7, −1/5)", "equivalent_wavevectors": 4, "frequency_cm-1": 32, "speed_km_per_s": 2.6, "lifetime_ps": 7.5, "percent_of_heat": 1.7}], "heat_capacity_weighted_anharmonic_linewidth_percent_of_frequency": 4.3, "cubic_forces_at_classical_thermal_displacements_percent_of_harmonic": 13, "four_phonon_percent_of_heat_carrying_phonons_scattering": 15, "tunnelling_percent_of_conductivity": 29}, "ground_state": {"method": "r²SCAN", "program": "dft", "energy_above_hull_meV_per_atom": 0, "magnetic_order": "none"}, "notes_on_the_results": {"notes": ["The direction of the lowest principal value lies 19° from the normal to a and b.", "The conductivity would be 14% higher without four-phonon scattering, and unchanged in the relaxation-time approximation.", "Our own correction for the longest sound waves, which phono3py's mesh samples poorly, gives 10% of the conductivity.", "Tunnelling isn't calculated again for the mean values without four-phonon scattering, with one isotope of each element and in grains, but is held at 0.42 W/(m K).", "By the fitted force constants, the lowest optical mode at Γ is 54 cm⁻¹, with 98% of its kinetic energy on Bi; and the lowest mode of the waves that double the cell, at q = (1/2, 1/2, 0), is 44 cm⁻¹, moving the atoms mostly along c, with 96% of its kinetic energy on Bi.", "At 300 K its phonons are strongly damped. Heat then also shifts their frequencies, which is left out, and can change the value by a third or more.", "A separate calculation of its harmonic spectrum, by frozen waves, found no imaginary mode at its own wavevectors.", "The remaining notes are on the crystal's structure and ground state.", "Without spin–orbit coupling, a wide gap in r²SCAN of an oxide of Bi is typically within about 10% of the measured edge of absorption."]}, "run_times": {"this_property": ["Drawing of randomly displaced supercells: 3 s on 4 vCPUs (Intel Xeon).", "r²SCAN single point, 72 runs: from 10 s (72 atoms, 4 k-points) to 49 s (120 atoms, 2×2×2 k-mesh) on 16 vCPUs (AMD EPYC), summing to 21 min.", "r²SCAN single point, 2 runs (96 atoms, 2 k-points): 22 to 23 s each on 4 vCPUs (AMD EPYC).", "r²SCAN DFPT permittivity and Born charges with their ground state (24 atoms, 36 k-points, further k-points of its own for the field's response): 30 s on 4 vCPUs (AMD EPYC).", "phono3py and FourPhonon, phonon Boltzmann transport with three-phonon scattering and randomly sampled four-phonon processes, after a fit of force constants to given forces (24 atoms, 245 three-phonon q-points): 6.6 min on 16 vCPUs (Intel Xeon).", "Together these used 7.4 vCPU-hours."]}}